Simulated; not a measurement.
{"formula": "Sr3PdSn3", "space_group": "C2/m", "property": "Mössbauer parameters", "of": {"nucleus": "119Sn"}, "method": {"name": "r²SCAN", "program": "dft", "known_error": "In our tests its isomer shifts missed 27 measured ones by 0.12 mm/s on average, and its splittings were typically a quarter off, and too large for tin(II)."}, "notes": ["The parameters are for atoms at rest. Velocities are for the γ ray of 23.87 keV. The splitting has the sign of eQVzz, for the excited level's tabulated quadrupole moment Q of −132 mb (Stone, IAEA, INDC(NDS)-0833, 2021). A site's number counts its element's sites in the structure's order.", "The isomer shift is against CaSnO₃ or SnO₂, from the density at the nucleus by a straight line that is fitted to the measured shifts of 27 sites. How well it ranks similar crystals hasn't been tested.", "Spin–orbit coupling is left out, which can move the gradients at and beside Sn. In our tests it moved some heavy elements' by next to nothing, and Bi's in Bi₂Se₃ by over half.", "Where the asymmetry is near 1, the signs and Vzz's axis say little."], "structure": {"cell": {"a": 11.802, "b": 4.87, "c": 15.872, "beta": 110.13}, "sites": [["Sr", "4i", 0.0314, 0, 0.3851], ["Sr", "4i", 0.0986, 0, 0.9195], ["Sr", "4i", 0.245, 0, 0.2357], ["Pd", "4i", 0.2534, 0, 0.6021], ["Sn", "4i", 0.353, 0, 0.4614], ["Sn", "4i", 0.3877, 0, 0.922], ["Sn", "4i", 0.4578, 0, 0.76]], "relaxed_in": "r²SCAN", "starting_structure": "a calculated one from the Alexandria database"}, "values": {"sites": {"Sn1": {"isomer_shift_mm_per_s": 2.03, "quadrupole_splitting_mm_per_s": -1.33, "Vzz_1e21_V_per_m2": 15.0, "asymmetry": 0.69, "Vzz_axis": "at 73° to its shortest bond (to Pd)"}, "Sn2": {"isomer_shift_mm_per_s": 1.98, "quadrupole_splitting_mm_per_s": -1.42, "Vzz_1e21_V_per_m2": 15.1, "asymmetry": 0.93, "Vzz_axis": "at 28° to its shortest bond (to Sn)"}, "Sn3": {"isomer_shift_mm_per_s": 1.95, "quadrupole_splitting_mm_per_s": -1.5, "Vzz_1e21_V_per_m2": 17.9, "asymmetry": 0.26, "Vzz_axis": "towards a neighbouring Sn"}}, "mean_isomer_shift_mm_per_s": 1.99}, "ground_state": {"method": "r²SCAN", "program": "dft", "energy_above_hull_meV_per_atom": 17, "magnetic_order": "none"}, "notes_on_the_results": {"notes": ["By Löwdin's projections, Sn1's valence shell holds 1.39 s and 2.82 p electrons, of which the p orbital along the axis of Vzz holds 0.81 electrons, and the two across it 1.00 each on average; Sn2's valence shell holds 1.33 s and 3.00 p electrons, of which the p orbital along the axis of Vzz holds 0.82 electrons, and the two across it 1.09 each on average; Sn3's valence shell holds 1.33 s and 3.07 p electrons, of which the p orbital along the axis of Vzz holds 0.82 electrons, and the two across it 1.12 each on average. These counts move charge from anions to cations, so they compare only between sites with like neighbours, and to about 0.03 electron. In our tests such counts followed large changes of a gradient, but not always those of about 10%. In a few test crystals an s electron was worth about +3.6 mm/s of shift, and a p electron −0.4."]}, "run_times": {"this_property": ["r²SCAN single point with electric field gradients, 2 runs (14 atoms): 19 s (240 k-points) and 25 s (432 k-points) on 16 vCPUs (AMD EPYC).", "r²SCAN single point (14 atoms, 240 k-points): 27 s on 16 vCPUs (AMD EPYC).", "Together these used 19 vCPU-minutes."]}}